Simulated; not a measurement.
{"formula": "C14H10N2O", "space_group": "P2_1", "property": "effective masses", "method": {"name": "r²SCAN+rVV10 without spin–orbit coupling or phonons, as the bare bands' conductivity masses, averaged over each edge's carriers at 300 K", "program": "The DFT code and BoltzTraP2 26.3.1"}, "notes": ["A carrier's mass is the harmonic mean over directions.", "The distance to the next band is the least at one k-point, among the states within 0.1 eV of the edge.", "Values are capped at 50 mₑ. A heavier mass is only rough, and the interpolation's noise can make it far too light.", "Coordinates of k are in the reciprocal axes of the conventional cell.", "The remaining notes are on the crystal's structure and ground state.", "In a crystal of molecules, the gap in r²SCAN+rVV10 was typically 35 to 45% narrower than by G₀W₀ in our tests."], "values": {"electron_mass_mₑ": 4.9, "electron_masses_by_direction_mₑ": {"at 7° from the normal to the bc plane": 2.4, "at 7° from c": 7.8, "along b": 13}, "electron_density_of_states_mass_mₑ": 6.3, "effective_density_of_conduction_states_at_300_K_per_cm3": 4e+20, "conduction_bottom_at": "near k = (0.45, 0.08, −0.38)", "distance_to_the_next_conduction_band_eV": 0.0, "hole_mass_mₑ": 3.9, "hole_masses_by_direction_mₑ": {"along a": 1.5, "along b": 13, "normal to the ab plane": "over 50"}, "hole_density_of_states_mass_mₑ": 6.1, "effective_density_of_valence_states_at_300_K_per_cm3": 3.8e+20, "valence_top_at": "zone-boundary point k = (0.5, 0, 0)", "distance_to_the_next_valence_band_eV": 0.0}, "structure": {"cell": {"a": 4.566, "b": 15.547, "c": 7.613, "beta": 92.39}, "sites": [["C", "2a", 0.0255, 0, 0.1648], ["C", "2a", 0.0467, 0.7127, 0.3074], ["C", "2a", 0.1178, 0.0392, 0.3259], ["C", "2a", 0.1574, 0.0247, 0.0089], ["C", "2a", 0.134, 0.7438, 0.146], ["C", "2a", 0.1653, 0.7479, 0.4612], ["C", "2a", 0.1937, 0.434, 0.8427], ["C", "2a", 0.3326, 0.1034, 0.3257], ["C", "2a", 0.371, 0.0875, 0.0105], ["C", "2a", 0.3425, 0.8082, 0.1367], ["C", "2a", 0.3763, 0.8129, 0.4532], ["C", "2a", 0.4545, 0.1273, 0.1697], ["C", "2a", 0.4911, 0.3467, 0.3897], ["C", "2a", 0.4708, 0.8438, 0.2906], ["H", "2a", 0.1124, 0.1613, 0.6875], ["H", "2a", 0.0875, 0.9932, 0.8869], ["H", "2a", 0.0341, 0.7174, 0.0259], ["H", "2a", 0.1436, 0.4703, 0.5498], ["H", "2a", 0.0963, 0.7256, 0.5878], ["H", "2a", 0.2466, 0.407, 0.9725], ["H", "2a", 0.4052, 0.1321, 0.4496], ["H", "2a", 0.4036, 0.8317, 0.0093], ["H", "2a", 0.4757, 0.1054, 0.8907], ["H", "2a", 0.379, 0.6771, 0.8284], ["O", "2a", -0.0064, 0.5162, 0.5217], ["N", "2a", 0.3179, 0.4081, 0.702], ["N", "2a", 0.3781, 0.3722, 0.261]], "relaxed_in": "r²SCAN+rVV10", "starting_structure": "a measured one from the Crystallography Open Database"}, "ground_state": {"method": "r²SCAN+rVV10", "program": "dft", "energy_above_hull_meV_per_atom": 236, "magnetic_order": "none"}, "notes_on_the_results": {"notes": ["Holes, whose edge lies at the zone-boundary point k = (0.5, 0, 0): 1.47 mₑ along a, 12.6 along b and 75 normal to the ab plane, with a harmonic mean of 3.89. Their density-of-states mass, with all bands and valleys, is 6.11 mₑ. At the edge's own wavevector, the next band lies 0.07 eV lower. Among the states within 0.1 eV of the edge, that vertical distance falls to zero.", "The remaining notes are on the crystal's structure and ground state.", "Its volume ends 9% smaller than in the measured structure from which it began. The calculation leaves out thermal and zero-point expansion."], "on_the_method": {"known_error": "We have no test on crystals of molecules or on bands as narrow as its electrons' and holes', whose masses depend strongly on the functional, and whose real carriers often hop as small polarons."}}, "run_times": {"this_property": ["r²SCAN+rVV10 single point with band energies, 6 runs (54 atoms, 20 k-points): from 15 s (bands at 1 k-point) to 2.1 min (bands at 320 k-points) on 16 vCPUs (Intel Xeon), summing to 7.6 min.", "BoltzTraP2, band interpolation and Boltzmann transport (54 atoms, 4 bands, 451 irreducible k-points): 4 s on 4 vCPUs (Intel Xeon).", "Together these used 2.0 vCPU-hours."]}}